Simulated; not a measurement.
{"formula": "V2RuIr5", "space_group": "Pbam", "property": "Mössbauer parameters", "of": {"nucleus": "193Ir"}, "method": {"name": "r²SCAN", "program": "dft", "known_error": "These runs use's own PAW data, which differ from the ground state's."}, "notes": ["Spin–orbit coupling is left out, which can move the gradients at and beside Ir. In our tests it moved some heavy elements' by next to nothing, and Bi's in Bi₂Se₃ by over half."], "caution": "Some of these results are doubtful; see the notes after them.", "values": {"sites": {"Ir1": {"isomer_shift_mm_per_s": 0.89, "quadrupole_splitting_mm_per_s": -0.66, "Vzz_1e21_V_per_m2": -4.14, "asymmetry": 0.47, "Vzz_axis": "at 39° to its shortest bond (to Ru)"}, "Ir2": {"isomer_shift_mm_per_s": 0.91, "quadrupole_splitting_mm_per_s": -0.65, "Vzz_1e21_V_per_m2": -4.08, "asymmetry": 0.38, "Vzz_axis": "along c"}, "Ir3": {"isomer_shift_mm_per_s": 0.79, "quadrupole_splitting_mm_per_s": -0.69, "Vzz_1e21_V_per_m2": -4.37, "asymmetry": 0.33, "Vzz_axis": "at 44° to its shortest bond (to Ir)"}}, "mean_isomer_shift_mm_per_s": 0.86}, "structure": {"cell": {"a": 5.38, "b": 10.763, "c": 3.8}, "sites": [["V", "4g", 0.2451, 0.1228, 0], ["Ru", "2b", 0, 0, 0.5], ["Ir", "2d", 0, 0.5, 0.5], ["Ir", "4g", 0.2483, 0.876, 0], ["Ir", "4h", 0.0006, 0.7504, 0.5]], "relaxed_in": "r²SCAN", "starting_structure": "a calculated one from the Alexandria database"}, "ground_state": {"method": "r²SCAN", "program": "dft", "energy_above_hull_meV_per_atom": 10, "magnetic_order": "none"}, "notes_on_the_results": {"notes": ["The parameters are for atoms at rest. Velocities are for the γ ray of 73 keV. The splitting has the sign of eQVzz, for the ground level's tabulated quadrupole moment Q of +751 mb (Stone, IAEA, INDC(NDS)-0833, 2021). A site's number counts its element's sites in the structure's order.", "At Ir1, a coarser mesh of k-points changes the quadrupole splitting by 0.04 mm/s.", "At Ir3, a coarser mesh of k-points changes the quadrupole splitting by 0.04 mm/s.", "By Löwdin's projections in the DFT code, Ir1's d orbitals hold 7.88 electrons, and dxy + dx²−y² − (dxz + dyz)/2 − dz² is +0.04, with z along the axis of Vzz; Ir2's d orbitals hold 7.88 electrons, and dxy + dx²−y² − (dxz + dyz)/2 − dz² is +0.04, with z along the axis of Vzz; Ir3's d orbitals hold 7.89 electrons, and dxy + dx²−y² − (dxz + dyz)/2 − dz² is +0.04, with z along the axis of Vzz. These counts move charge from anions to cations, so they compare only between sites with like neighbours, and to about 0.03 electron. A positive imbalance makes Vzz more positive, but uneven p orbitals, which aren't counted, often outweigh it.", "The isomer shift is against Ir metal, from the density at the nucleus by a straight line that is fitted to the measured shifts of 7 sites. So few sites make the known error itself unsure, and five of them are complex ions, which we calculated in salts of our own choice."]}, "run_times": {"this_property": ["r²SCAN single point with electric field gradients (16 atoms, 840 k-points): 3.3 min on 4 vCPUs (Intel Xeon).", "r²SCAN single point with electric field gradients on a coarser k-mesh as a check (16 atoms, 420 k-points): 1.9 min on 4 vCPUs (Intel Xeon).", "r²SCAN single point (16 atoms, 420 k-points): 21 s on 16 vCPUs (AMD EPYC).", "Together these used 26 vCPU-minutes."]}}